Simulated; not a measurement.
{"formula": "La6CoPdPt2", "space_group": "R3", "property": "electric field gradients and quadrupole couplings", "method": {"name": "r²SCAN", "program": "our DFT code", "known_error": "These runs use's own PAW data, which differ from the ground state's."}, "notes": ["The gradients are for atoms at rest. Vzz is the tensor's principal value of largest size. A coupling is the size of eQVzz/h, for the isotope's tabulated quadrupole moment Q (Stone, IAEA, INDC(NDS)-0833, 2021). A site's number counts its element's sites in the structure's order.", "Spin–orbit coupling is left out, which can move the gradients at and beside Pt. In our tests it moved some heavy elements' by next to nothing, and Bi's in Bi₂Se₃ by over half.", "The remaining notes are on the crystal's structure and ground state.", "r²SCAN puts the magnetic metals Cr, Fe and Co too low in energy beside many of their compounds, so one that has been made can seem unstable, most of all where that element is among its competing phases."], "caution": "Some of these results are doubtful; see the notes after them.", "values": {"sites": {"La1": {"Vzz_1e21_V_per_m2": -9.86, "asymmetry": 0.89, "isotope": "139La", "quadrupole_coupling_size_MHz": 49.1, "highest_NQR_line_MHz": 9.63}, "La2": {"Vzz_1e21_V_per_m2": 8.57, "asymmetry": 0.95, "isotope": "139La", "quadrupole_coupling_size_MHz": 42.7, "highest_NQR_line_MHz": 8.27}, "Co": {"Vzz_1e21_V_per_m2": -2.54, "asymmetry": 0.0, "isotope": "59Co", "quadrupole_coupling_size_MHz": 25.8, "highest_NQR_line_MHz": 5.52}, "Pd": {"Vzz_1e21_V_per_m2": -6.42, "asymmetry": 0.0, "isotope": "105Pd", "quadrupole_coupling_size_MHz": 102, "highest_NQR_line_MHz": 30.7}, "Pt1": {"Vzz_1e21_V_per_m2": -16.0, "asymmetry": 0.0, "Vzz_axis": "along c (towards a neighbouring Pd)"}, "Pt2": {"Vzz_1e21_V_per_m2": -16.9, "asymmetry": 0.0, "Vzz_axis": "along c (towards a neighbouring Co)"}}}, "structure": {"cell": {"a": 7.191, "c": 19.969}, "sites": [["La", "9b", 0.0017, 0.6591, 0], ["La", "9b", 0.0382, 0.3452, 0.8273], ["Co", "3a", 0, 0, 0.0694], ["Pd", "3a", 0, 0, 0.5699], ["Pt", "3a", 0, 0, 0.4252], ["Pt", "3a", 0, 0, 0.9201]], "relaxed_in": "r²SCAN", "starting_structure": "a calculated one from the Alexandria database"}, "ground_state": {"method": "r²SCAN", "program": "our DFT code", "energy_above_hull_meV_per_atom": 108, "magnetic_order": "none"}, "notes_on_the_results": {"notes": ["By Löwdin's projections in our DFT code, Pt1's d orbitals hold 8.97 electrons, and dxy + dx²−y² − (dxz + dyz)/2 − dz² is 0.00, with z along the axis of Vzz; Pt2's d orbitals hold 8.96 electrons, and dxy + dx²−y² − (dxz + dyz)/2 − dz² is +0.02, with z along the axis of Vzz. These counts move charge from anions to cations, so they compare only between sites with like neighbours, and to about 0.03 electron. A positive imbalance makes Vzz more positive, but uneven p orbitals, which aren't counted, often outweigh it.", "The gradient at Pd, Pt1 and Pt2 is what is left of large parts that cancel. In our repeats of gradients over 0.3 × 10²¹ V/m² that passed our other checks, our DFT code's and VASP's sizes differed by over a quarter at 3 of 36 sites of Pd.", "At La1, La2, Co and Pd, a coarser mesh of k-points may change the gradient by up to a quarter, or by 0.04 × 10²¹ V/m² where it is small.", "We haven't compared a gradient at Pt1 and Pt2 with measurement, so the known error doesn't cover it.", "Where the asymmetry is near 1, Vzz's sign and axis say little."]}, "run_times": {"this_property": ["Our DFT code, r²SCAN single point with electric field gradients (10 atoms, 12×12×12 k-mesh): 2.8 min on 16 vCPUs (Intel Xeon).", "Our DFT code, r²SCAN single point with electric field gradients on a coarser k-mesh as a check (10 atoms, 9×9×9 k-mesh): 2.9 min on 4 vCPUs (Intel Xeon).", "Our DFT code, r²SCAN single point (10 atoms, 7×7×7 k-mesh): 32 s on 16 vCPUs (AMD EPYC).", "Together these used 65 vCPU-minutes."]}}